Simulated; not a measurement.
{"formula": "Ag2Cr3TaS8", "space_group": "P222_1", "property": "magnetic moments under pressure", "method": {"name": "r²SCAN, from cells of slightly less and more volume with the shape and atoms relaxed, at 0 K", "program": "dft", "known_error": "In our tests of r²SCAN on three strongly magnetic metals, the net moment's fall with pressure was within 12% of the measured one in two of them, but three times too small in YFe₂, and in 29 crystals whose d ln m/d ln V was 1 or more, another meta-GGA found no magnetic order in half, and typically differed by a factor of two in the rest."}, "notes": ["The values leave out spin–orbit coupling.", "The remaining notes are on the crystal's structure and ground state.", "Without a U, r²SCAN can turn an insulating sulfide or selenide with moments into a metal, as r²SCAN did GaV₄S₈ in our tests, though most such metals had no gap in HSE06 either.", "r²SCAN can give a metal moments that are too large, or that the real one lacks, and can choose the wrong order."], "caution": "The crystal's structure or ground state is in some doubt; see the notes after the results.", "values": {"log_moment_slope_with_log_volume": 0.44, "hydrostatic_bulk_modulus_GPa": 82.2}, "structure": {"cell": {"a": 7.315, "b": 10.181, "c": 7.256}, "sites": [["Ag", "2c", 0, 0.1153, 0.25], ["Ag", "2d", 0.5, 0.3579, 0.25], ["Cr", "2a", 0.5017, 0, 0], ["Cr", "4e", 0.2549, 0.2463, 0.7528], ["Ta", "2b", 0.0328, 0.5, 0], ["S", "4e", 0.0043, 0.2634, 0.5249], ["S", "4e", 0.2314, 0.4931, 0.7422], ["S", "4e", 0.2812, 0.0142, 0.7518], ["S", "4e", 0.4978, 0.2354, 0.5347]], "relaxed_in": "r²SCAN", "starting_structure": "a calculated one from the Materials Project"}, "ground_state": {"method": "r²SCAN", "program": "dft", "energy_above_hull_meV_per_atom": 14, "magnetic_order": "ferromagnetic", "kind_of_order_is_decided_in_this_method": false}, "notes_on_the_results": {"notes": ["With 2% less and more volume (steps of 0.02 in ln V), and the shape and atoms relaxed, in the same magnetic order, the pressure changes by +1.73 and −1.56 GPa, which is a bulk modulus of 82.2 GPa. Each 1% of volume changes a by 0.35%, b by 0.34% and c by 0.31%.", "The integral of the spin density's size, which is 0.75 μB per atom, changes by −0.84% when squeezed and by +0.91% when stretched, so d ln m/d ln V is 0.44. The net moment changes by −0.013 and +0.022 μB per formula unit.", "The remaining notes are on the crystal's structure and ground state.", "The crystal lies 14 meV per atom above another structure of this formula, one from the Materials Project in space group Pmna.", "The magnetic order is undecided, since the lowest states are too close to rank with confidence."]}, "run_times": {"this_property": ["r²SCAN relaxation in a fixed cell, 6 runs (28 atoms, 200 k-points, spin-polarised): from 3.8 min (4 steps) to 7.3 min (5 steps) on 16 vCPUs (Intel Xeon), summing to 34 min."]}}